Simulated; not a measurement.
{"what": "The passage of one Na atom through monolayer 1H-MoS₂ with a 21.8° tilt boundary of pentagons and heptagons, with S–S bonds.", "series": ["Metals through monolayer 1H-MoS₂ with a 21.8° tilt boundary of pentagons and heptagons, with S–S bonds (the metal changes)", "Na through openings in monolayer 1H-MoS₂ (the opening changes)"], "method": "Plane-wave PAW DFT in our DFT code, with a smooth cutoff about 450 eV, Gaussian smearing of 0.01 eV, a dipole correction and a search for lower electronic states at each minimum and top. Structures, and every value that names no other method, are from r²SCAN+rVV10 on Γ alone, at its own lattice constant. The values of HSE06+rVV10, rev-vdW-DF2, RPBE are single points at those structures, and not their own minima or saddles. HSE06's rVV10 has our DFT code's own fitted damping. RPBE has no dispersion. Each value under energies includes the change that r²SCAN+rVV10 gave on a Γ-centred 3×3 k-mesh. The periodic cell is neutral, with one guest, and the sheet free-standing, with no substrate, metal film or field. Energies are static, with no zero-point or thermal terms, and with collinear spin and no spin–orbit coupling.", "search": "The learned potential PET-MAD-S 1.6 proposed the structures: it dropped the atom on up to ten spots of each face (or of one, where they're alike) and put it at 16 random places in the sheet, all within 2.6 Å of the defect's middle, and relaxed 5 ways through, of which 1 had its minima relaxed in DFT. The minima and tops given here were then relaxed in r²SCAN+rVV10, with every atom free and the cell fixed, the tops by a climbing elastic band. The atom was also dropped into the widest channel in r²SCAN+rVV10 itself. The path is the lowest over all those hops, which may be joined through copies by symmetry. Hops that looked far lower than the highest weren't climbed. No path was tried on which the atom stays behind in place of one of the sheet's, so a lower route may exist. The landings and the path were chosen on the coarser k-mesh. In choosing the deepest minimum, two more within 0.15 eV of the lowest were also compared on the finer one.", "lab_check": "The barriers are unchecked, as we found no measured one for a metal's passage through a known opening. Against related measurements, mostly on supported sheets or bulk crystals, r²SCAN+rVV10 missed two of our marks. Taking a top under the free atom's energy plus 0.3 eV as passable, it gave 4 of 5 reported outcomes (3 of them inferred with DFT's help), but not the only one that was blocked, Au at bilayer silica. For K on graphene it gave a binding 46% (0.46 eV) stronger, and a height just over 7% lower, than those on graphite, against marks of 25% and 7%. It met our marks on 6 bond lengths in graphene's holes (1.2% off on average; 4 are EXAFS fits of N-doped carbon powders) and on adatoms' sites and magnetism (5 of 6 right, but not Co's site).", "known_errors": "The search can miss a lower path or minimum. A second one, with other random starts and twice the effort, moved 5 of 58 random cases' barriers by over 0.1 eV: one down by 0.4 eV (53%), and four up by 8 to 14%. Another learned potential led DFT to a barrier over 0.1 eV lower in 2 of 27 (by 4 to 5%), and to such a deeper minimum in 1 of 28 (by 7% of its binding). Cells about twice as large moved 10 barriers by 0.05 eV on average (1.5% of their mean, but 45% of the smallest), and their binding energies by up to 7%, though the cases that depend most on the k-mesh weren't among them. In 4 cases VASP, on the same structures, differed by up to 0.02 eV in the barrier (at most 8%) and up to 0.13 eV in the binding energy (29% of that one).", "definitions": "A minimum counts if the guest has pulled none of the sheet's atoms from its place and lies within 3.4 Å of the defect's axis, or else only where no other was found. A landing is the lowest such one that an atom dropped from that side relaxed into, which can lie within the sheet, or at which the proposed paths stopped at over 2.1 Å from the middle on that side, if the way from there has the same top. A barrier is the path's top over that landing, so it leaves out the energy to get away again afterwards. The binding energy is the free atom's and the empty sheet's, less that of the deepest minimum that counts, which needn't lie on the path. A height is over the sheet's middle plane, as that lies about the atom. The solid metal is bcc Na.", "empty_sheet": {"cell": "Mo40S80", "unstrained_lattice_constant_A": 3.172, "faces_are_alike": true, "widest_straight_channel_radius_to_the_nuclei_A": 2.02, "cell_moment_muB": {"r²SCAN+rVV10": 0.0, "HSE06+rVV10": 0.0, "rev-vdW-DF2": 0.0, "RPBE": 0.0}, "highest_filled_and_lowest_empty_level_from_the_upper_vacuum_eV": {"r²SCAN+rVV10": [-5.43, -5.31], "HSE06+rVV10": [-5.77, -5.17]}, "about": "The cell holds two opposed boundaries, 10.5 Å apart, and its sides were relaxed before the guest came. The second has the other element's like bonds, and the levels can be its."}, "free_atom_moment_muB": {"r²SCAN+rVV10": 1.0, "HSE06+rVV10": 1.0, "rev-vdW-DF2": 1.0, "RPBE": 1.0}, "energies": {"barrier_from_above_eV": {"r²SCAN+rVV10": 3.37, "HSE06+rVV10": 3.41, "rev-vdW-DF2": 3.13, "RPBE": 3.39}, "binding_energy_eV": {"r²SCAN+rVV10": 2.64, "HSE06+rVV10": 2.72, "rev-vdW-DF2": 2.25, "RPBE": 1.94}, "top_over_the_free_atom_eV": {"r²SCAN+rVV10": 0.72, "HSE06+rVV10": 0.69, "rev-vdW-DF2": 0.89, "RPBE": 1.45}, "deepest_minimum_over_the_solid_metal_eV": {"r²SCAN+rVV10": -1.51}, "top_over_the_solid_metal_eV": {"r²SCAN+rVV10": 1.85}, "deepest_minimum_over_an_adatom_on_the_perfect_sheet_eV": {"r²SCAN+rVV10": -1.15, "HSE06+rVV10": -1.25, "rev-vdW-DF2": -1.06, "RPBE": -1.07}, "top_over_an_adatom_on_the_perfect_sheet_eV": {"r²SCAN+rVV10": 2.22, "HSE06+rVV10": 2.15, "rev-vdW-DF2": 2.08, "RPBE": 2.32}}, "agreement": {"barrier_from_above": "The 4 functionals span 0.28 eV (8% of r²SCAN+rVV10's value), and agree on the sign.", "binding_energy": "The 4 functionals span 0.78 eV (30% of r²SCAN+rVV10's value), and agree on the sign.", "top_over_the_free_atom": "The 4 functionals span 0.76 eV (106% of r²SCAN+rVV10's value), and agree on the sign."}, "rates": {"about": "log₁₀ of the passages a second of an atom at the upper landing, by Arrhenius's law with an assumed, and not calculated, attempt frequency of 10¹³ per second. It leaves out getting away on the far side, and the atom's leaving by easier ways.", "at_100_C": {"r²SCAN+rVV10": -32.5, "HSE06+rVV10": -33.1, "rev-vdW-DF2": -29.3, "RPBE": -32.8, "spread_in_decades": 3.8}, "at_400_C": {"r²SCAN+rVV10": -12.2, "HSE06+rVV10": -12.5, "rev-vdW-DF2": -10.4, "RPBE": -12.4, "spread_in_decades": 2.1}}, "landing_from_above": {"height_A": 3.38, "nearest_neighbours_A": {"S": [2.77, 2.77, 2.92, 2.92]}, "guest_hirshfeld_moment_muB": 0.0, "guest_bader_charge_e": 0.91, "largest_move_of_a_sheet_atom_A": 0.09, "cell_moment_muB": {"r²SCAN+rVV10": 3.0, "HSE06+rVV10": 3.0, "rev-vdW-DF2": 2.86, "RPBE": 2.99}, "about_the_moments": "On the finer k-mesh r²SCAN+rVV10 gives the cell 1.0 μB, so these moments, and the splitting of any levels, come partly from the coarser one.", "highest_filled_and_lowest_empty_level_from_the_upper_vacuum_eV": {"r²SCAN+rVV10": [-5.06, -4.99], "HSE06+rVV10": [-5.36, -4.98]}}, "top_of_the_path": {"height_A": 0.6, "nearest_neighbours_A": {"S": [2.42, 2.42, 2.6, 2.6, 2.87, 2.87], "Mo": [2.54, 2.6, 2.6]}, "guest_hirshfeld_moment_muB": 0.01, "guest_bader_charge_e": 0.77, "sheet_bonds_opened": ["S–S from 2.07 to 2.75 Å"], "largest_move_of_a_sheet_atom_A": 0.39, "cell_moment_muB": {"r²SCAN+rVV10": 3.0, "HSE06+rVV10": 3.0, "rev-vdW-DF2": 2.31, "RPBE": 2.95}, "about_the_moments": "On the finer k-mesh r²SCAN+rVV10 gives the cell 1.0 μB, so these moments, and the splitting of any levels, come partly from the coarser one.", "highest_filled_and_lowest_empty_level_from_the_upper_vacuum_eV": {"r²SCAN+rVV10": [-5.59, -5.5], "HSE06+rVV10": [-5.91, -5.49]}, "energy_of_bending_the_sheet_alone_eV": 1.48}, "path": {"about": "From above to below, in r²SCAN+rVV10, without the finer mesh. Energies count from the landing from above, and the images' include the smearing's entropy.", "steps": [{"minimum_eV": 0.0, "height_A": 3.38, "nearest_neighbours_A": {"S": [2.77, 2.77, 2.92, 2.92]}}, {"hop": "climbed", "top_eV": 3.37, "images_height_A": [3.38, 3.15, 2.63, 1.86, 1.21, 0.6, -0.01], "images_eV": [0.0, 0.09, 0.69, 2.03, 3.07, 3.37, 3.31], "images_cell_moment_muB": [3.0, 3.0, 3.0, 3.0, 3.0, 3.0, 3.0]}, {"minimum_eV": 3.31, "height_A": -0.01, "nearest_neighbours_A": {"Mo": [2.49, 2.53, 2.53], "S": [2.55, 2.55, 2.56, 2.56, 2.78, 2.78, 2.79, 2.79]}}, {"hop": "a copy of another by symmetry", "top_eV": 3.37, "images_height_A": [0.01, -0.6, -1.21, -1.86, -2.63, -3.15, -3.38], "images_eV": [3.31, 3.37, 3.07, 2.03, 0.69, 0.09, 0.0], "images_cell_moment_muB": [3.0, 3.0, 3.0, 3.0, 3.0, 3.0, 3.0]}, {"minimum_eV": 0.0, "height_A": -3.38, "nearest_neighbours_A": {"S": [2.77, 2.77, 2.92, 2.92]}}], "crosses_this_far_from_the_axis_A": 0.3}, "structures": {"about": "Cartesian positions in Å, from r²SCAN+rVV10, of the guest and of 24 of the sheet's atoms about its way.", "cell": [[16.932, 0.0, 0.0], [0.0, 20.971, 0.0], [0.0, 0.0, 17.0]], "empty": ["Mo -0.55 2.23 0.00", "S -1.19 3.98 1.54", "S -1.19 3.98 -1.54", "S -1.87 1.04 1.67", "S -1.87 1.04 -1.67", "S 1.22 1.80 1.53", "S 1.22 1.80 -1.53", "Mo 2.41 3.28 0.00", "Mo -0.55 -2.23 0.00", "S 1.22 -1.80 1.53", "S 1.22 -1.80 -1.53", "S -1.87 -1.04 1.67", "S -1.87 -1.04 -1.67", "S -1.19 -3.98 1.54", "S -1.19 -3.98 -1.54", "S -4.79 0.00 1.56", "S -4.79 0.00 -1.56", "Mo 2.41 -3.28 0.00", "Mo -3.67 1.41 0.00", "Mo 4.80 -1.41 0.00", "Mo 1.90 0.00 0.00", "S 3.68 0.00 1.56", "S 3.68 0.00 -1.56", "Mo -3.67 -1.41 0.00"], "landing_from_above": ["Na 0.26 0.00 3.39", "Mo -0.57 2.31 0.00", "S -1.20 4.04 1.56", "S -1.20 4.03 -1.56", "S -1.83 1.06 1.64", "S -1.83 1.05 -1.63", "S 1.23 1.79 1.52", "S 1.23 1.78 -1.50", "Mo 2.42 3.30 0.01", "Mo -0.57 -2.31 0.01", "S 1.23 -1.79 1.52", "S 1.23 -1.78 -1.49", "S -1.83 -1.06 1.64", "S -1.83 -1.05 -1.63", "S -1.20 -4.04 1.56", "S -1.20 -4.03 -1.55", "S -4.75 0.00 1.58", "S -4.74 0.00 -1.57", "Mo 2.42 -3.30 0.01", "Mo -3.66 1.42 0.01", "Mo 4.82 -1.42 0.01", "Mo 1.99 0.00 0.01", "S 3.73 0.00 1.59", "S 3.73 0.00 -1.57", "Mo -3.66 -1.42 0.01"], "top_of_the_path": ["Na -0.28 0.00 0.76", "Mo -0.63 2.51 0.17", "S -1.23 4.27 1.63", "S -1.22 4.08 -1.51", "S -1.95 1.37 1.84", "S -1.81 1.07 -1.42", "S 1.30 1.87 1.63", "S 1.20 1.77 -1.34", "Mo 2.44 3.33 0.06", "Mo -0.63 -2.51 0.17", "S 1.30 -1.87 1.63", "S 1.20 -1.77 -1.34", "S -1.95 -1.37 1.84", "S -1.81 -1.07 -1.42", "S -1.23 -4.27 1.63", "S -1.22 -4.08 -1.51", "S -4.74 0.00 1.69", "S -4.69 0.00 -1.47", "Mo 2.44 -3.33 0.05", "Mo -3.68 1.46 0.13", "Mo 4.85 -1.42 0.05", "Mo 2.18 0.00 0.10", "S 3.86 0.00 1.70", "S 3.79 0.00 -1.56", "Mo -3.68 -1.46 0.13"]}, "run_times": ["relaxation with r²SCAN+rVV10 in our DFT code (3 atoms): 6 s on 8 vCPUs (AMD EPYC).", "starting structures, relaxed by the learned potential PET-MAD-S 1.6 (120 atoms): 83 s on 4 vCPUs (AMD EPYC).", "relaxation with r²SCAN+rVV10 in our DFT code (120 atoms): 51 s on 16 vCPUs (AMD EPYC).", "r²SCAN+rVV10 relaxations in our DFT code, with searches for lower electronic states, 8 runs (120 to 121 atoms): 254 to 1,314 s each on 16 vCPUs (AMD EPYC, Intel Xeon).", "a search for resting places and paths, by the learned potential PET-MAD-S 1.6 (121 atoms): 1,009 s on 8 vCPUs (AMD EPYC).", "r²SCAN+rVV10 climbing elastic band in our DFT code, with a search for lower electronic states at its top (121 atoms): 3,736 s on 16 vCPUs (Intel Xeon).", "single points in our DFT code, with searches for lower electronic states, by r²SCAN+rVV10, rev-vdW-DF2, RPBE, 6 runs (1 to 121 atoms): 30 to 3,865 s each on 16 vCPUs (AMD EPYC, Intel Xeon 6975P-C).", "HSE06+rVV10 single point in our DFT code, started from r²SCAN+rVV10's, with searches for lower electronic states, 4 runs (1 to 121 atoms): 17 to 134 s each on one H200.", "single points in our DFT code, with searches for lower electronic states, by r²SCAN+rVV10 (120 atoms): 457 s on 16 vCPUs (AMD EPYC).", "r²SCAN+rVV10 relaxation of the solid metal in our DFT code (1 atoms): 9 s on 8 vCPUs (AMD EPYC)."]}